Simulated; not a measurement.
{"material": "amorphous SiO₂/largely crystalline HfO₂ with an oxide layer of 75% Sn and 25% Tc", "family": "dipole layers between amorphous silica and largely crystalline hafnia", "design": {"dopant": "Tc", "codopant": "Sn", "share": 75}, "added_cations_1e14_per_cm2": {"Sn": 5.44, "Tc": 1.81}, "method": "Learned potentials made this structure. NEP89 quenched the two films, and PET-MAD relaxed them, and then, with every mass set to 25 u, melted the middle of the stack at 5000 K, held it at 3200 K for 4.5 ps, cooled it to 1400 K in 9 ps and then to 100 K, and relaxed it. r²SCAN at 500 eV (PAW, Γ point, dipole correction) then relaxed it for up to 12 steps, towards 0.12 eV/Å. Atoms tagged 0 stayed where the potentials put them, and those tagged 2 moved as one body. The undoped stacks' and crystalline oxides' values were calculated beforehand in the DFT code, with the same PAW files. A threshold shift is the vacuum step of a blank, which is the same stack with a layer of HfO₂, less this stack's. In trials with Tc alone, no chain of bonds joined the silica to the hafnia in 8 of 11 cells. The shift of such a cell is that of two separate faces with the oxide between them, and not of a bonded gate stack.", "check_against_measurements": "This method missed its check: for six elements, differences between mean shifts were 0.32 V off, where 0.25 was allowed and predicting no change gives 0.44. That supports a large change's direction, and not its size. The other quantities are unchecked. No measured shift was compared for Sn. No measured shift was compared for Tc.", "limits": "There is no silicon channel, gate metal or fixed charge, and the layer was put at the interface by hand. The potentials have no explicit long-range electrostatics. PET-MAD's energies favour large dipoles more than r²SCAN's do, so it probably exaggerates differences between layers. The slab's free faces can set its gap. The melt's height is fixed by an assumed volume for each oxide, which the added thickness mostly repeats.", "note": "This is one small glass. Its step scatters from glass to glass by 0.6 to 1.2 V, depending on the layer, so only the mean of many is a prediction. A state's shares are as the DFT code divides it among the atoms, and another division would give other shares.", "zero_of_the_shifts": "The blank only adds HfO₂ to HfO₂, which should shift nothing, yet its vacuum step lies 0.26 ± 0.05 V from that of the stack with no layer, for an unknown cause. So the zero of these shifts is unsure by about that much, and those from the blank were mostly more negative than the measured ones.", "threshold_shift_of_all_cells_V": {"mean": 0.016, "standard_error": 0.079, "cells": 110, "mean_from_the_stack_with_no_layer": 0.303}, "r2SCAN": {"vacuum_step_hafnia_less_silica_eV": -2.447, "slab_gap_eV": 1.203, "highest_filled_state_shares": {"O": 0.97, "Si": 0.01, "Hf": 0.0, "Tc": 0.0, "Sn": 0.03}, "lowest_empty_state_shares": {"O": 0.49, "Si": 0.0, "Hf": 0.03, "Tc": 0.48, "Sn": 0.0}, "threshold_shift_V": 1.421, "largest_force_left_eV_per_angstrom": 0.933, "dopants": {"Sn": {"effective_coordination_number": 4.72, "oxygen_bond_angstrom": 2.007, "share_of_its_oxygens_on_Si": 0.28, "share_of_its_oxygens_on_Hf": 0.6}, "Tc": {"effective_coordination_number": 3.87, "oxygen_bond_angstrom": 1.721, "share_of_its_oxygens_on_Si": 0.0, "share_of_its_oxygens_on_Hf": 0.38}}, "Si_O_Si_bridges": 44, "oxygens_on_one_Si": 8, "O_O_bonds": 0}, "structure_from_the_learned_potentials": {"cell_angstrom": [10.5, 10.5, 30.0], "elements": "O Si O Si O O O O O O Si O Si O O O O Si O Si O O O Si O O Si O O O O Si Si Si O O Si O Si O O O O O O O Si Si Si O Si O Si Si O Si O O O O Si O Si Si O O O O O O Si O O Hf O O O O O O O Hf O O Hf O O Hf Hf Hf Hf O O O O O Hf O O O O O Hf O Hf Hf Hf O Hf O Hf Hf O O O Hf O Hf Hf O O O O Hf O O O O O O Hf O O Hf O O Hf O O Hf Hf O O O Tc O O O O O O O Sn Sn O O Tc O O Sn O O O Sn O O Sn O Sn O O", "tags": "100011000101101101011011100110011111000111001110001001111000010000000100112112122211122211122211212112212121122112112112212212222112221121122211111111111111111111111111111", "positions_angstrom": [[0.688, 3.726, 9.808], [8.499, 0.38, 6.448], [6.005, 5.307, 8.04], [9.253, 5.872, 6.983], [6.581, 2.18, 11.843], [7.019, 1.146, 9.572], [2.183, 1.842, 8.229], [8.112, 10.235, 7.891], [0.698, 2.908, 6.308], [7.156, 6.949, 10.215], [9.8, 2.844, 7.155], [9.308, 5.482, 10.363], [1.006, 2.189, 9.325], [5.594, 0.103, 7.422], [2.363, 3.536, 11.61], [0.711, 1.762, 13.094], [1.512, 9.627, 7.897], [6.358, 8.221, 10.86], [10.091, 1.973, 8.492], [8.755, 6.9, 9.863], [4.453, 3.837, 9.892], [7.318, 10.379, 5.436], [6.16, 9.219, 9.588], [3.688, 4.365, 11.219], [10.3, 0.713, 15.346], [7.854, 5.862, 6.151], [1.434, 7.113, 6.134], [9.41, 10.264, 12.735], [2.784, 8.267, 9.877], [1.994, 0.681, 5.868], [9.397, 4.352, 7.522], [8.964, 8.778, 12.172], [1.935, 2.017, 12.061], [3.942, 2.962, 13.692], [9.63, 7.699, 13.199], [4.332, 7.873, 14.483], [5.011, 2.874, 6.233], [5.503, 6.865, 5.933], [4.252, 7.87, 5.94], [7.321, 8.807, 12.05], [3.366, 5.878, 10.844], [1.464, 1.336, 10.642], [9.069, 6.907, 8.246], [4.816, 9.271, 5.225], [9.397, 8.207, 10.649], [4.881, 7.904, 11.448], [7.472, 2.364, 10.522], [2.5, 8.381, 8.289], [2.096, 2.129, 6.624], [8.59, 2.023, 6.426], [3.322, 7.454, 11.203], [5.71, 4.23, 5.652], [5.738, 3.947, 8.916], [9.977, 4.107, 10.849], [7.06, 3.741, 9.761], [0.097, 0.377, 13.741], [10.483, 4.394, 12.351], [1.685, 7.072, 7.753], [0.053, 6.23, 6.015], [9.991, 10.393, 6.142], [1.025, 9.971, 6.367], [3.222, 6.001, 16.214], [6.66, 10.376, 8.603], [6.28, 5.552, 6.439], [3.852, 8.416, 7.407], [5.303, 1.534, 5.351], [3.381, 3.003, 6.199], [5.571, 2.79, 7.778], [1.128, 8.597, 5.539], [9.008, 2.771, 10.895], [5.718, 0.02, 5.798], [2.946, 6.941, 5.448], [1.325, 2.611, 20.702], [8.256, 4.115, 19.538], [6.512, 9.213, 22.955], [8.253, 5.338, 21.125], [6.359, 8.093, 18.905], [6.509, 3.966, 22.957], [2.864, 8.126, 19.144], [8.262, 3.64, 24.768], [8.262, 8.892, 24.768], [4.76, 5.081, 23.25], [6.078, 0.388, 18.8], [1.203, 0.141, 21.116], [1.561, 3.971, 19.14], [10.01, 9.214, 22.952], [1.268, 1.198, 24.715], [8.26, 10.329, 23.242], [0.057, 7.074, 17.038], [3.094, 1.494, 20.649], [10.296, 1.84, 16.948], [10.014, 1.24, 22.761], [4.762, 1.198, 24.715], [3.008, 3.967, 22.957], [8.357, 2.682, 20.957], [6.505, 5.471, 19.037], [4.762, 10.328, 23.243], [4.865, 0.023, 21.027], [1.259, 3.638, 24.775], [1.011, 5.39, 17.616], [4.866, 2.586, 21.033], [6.511, 6.49, 22.766], [3.01, 7.744, 24.347], [8.7, 7.298, 16.385], [3.01, 2.491, 24.342], [4.858, 4.052, 19.625], [10.011, 2.494, 24.343], [3.222, 5.32, 19.208], [10.037, 1.505, 20.582], [1.256, 8.891, 24.769], [1.261, 5.079, 23.25], [9.895, 6.908, 20.589], [9.962, 3.165, 18.971], [3.013, 1.244, 22.755], [8.299, 0.224, 21.032], [2.85, 6.727, 20.63], [4.757, 3.638, 24.771], [6.517, 6.867, 20.728], [4.614, 9.223, 19.363], [10.014, 3.963, 22.956], [8.254, 1.201, 24.712], [1.107, 5.376, 20.78], [1.267, 6.451, 24.719], [1.26, 10.33, 23.242], [8.225, 7.871, 20.866], [3.015, 6.494, 22.763], [3.009, 9.219, 22.96], [10.01, 6.49, 22.765], [8.263, 6.45, 24.721], [1.548, 2.828, 17.288], [6.651, 1.406, 20.704], [6.509, 1.241, 22.756], [4.762, 8.888, 24.768], [6.512, 7.742, 24.347], [1.267, 8.029, 15.871], [10.456, 8.13, 18.742], [10.011, 7.746, 24.344], [4.888, 5.327, 21.161], [9.055, 5.974, 18.75], [6.509, 2.493, 24.34], [8.263, 5.08, 23.248], [4.761, 6.448, 24.725], [0.485, 5.795, 14.773], [3.302, 2.863, 19.142], [4.363, 7.291, 16.039], [1.146, 7.937, 20.97], [5.314, 2.462, 16.99], [4.561, 4.111, 12.609], [3.011, 0.099, 19.169], [3.317, 1.67, 12.887], [4.706, 7.848, 20.846], [7.629, 5.051, 13.729], [9.494, 4.361, 14.044], [1.593, 4.414, 15.909], [4.338, 8.638, 17.124], [0.062, 0.562, 18.735], [6.489, 1.303, 17.28], [8.161, 1.881, 17.228], [2.382, 7.546, 12.5], [6.841, 3.231, 13.456], [5.295, 2.579, 14.477], [10.219, 3.59, 15.798], [1.254, 9.766, 13.698], [1.287, 9.457, 19.463], [8.56, 2.553, 14.075], [6.356, 0.156, 16.078], [7.41, 6.872, 17.746], [5.931, 6.543, 16.339], [0.995, 7.81, 13.877], [2.819, 3.62, 14.634], [6.609, 2.935, 19.193]]}, "structure_after_r2SCAN": {"cell_angstrom": [10.5, 10.5, 30.0], "elements": "O Si O Si O O O O O O Si O Si O O O O Si O Si O O O Si O O Si O O O O Si Si Si O O Si O Si O O O O O O O Si Si Si O Si O Si Si O Si O O O O Si O Si Si O O O O O O Si O O Hf O O O O O O O Hf O O Hf O O Hf Hf Hf Hf O O O O O Hf O O O O O Hf O Hf Hf Hf O Hf O Hf Hf O O O Hf O Hf Hf O O O O Hf O O O O O O Hf O O Hf O O Hf O O Hf Hf O O O Tc O O O O O O O Sn Sn O O Tc O O Sn O O O Sn O O Sn O Sn O O", "tags": "100011000101101101011011100110011111000111001110001001111000010000000100112112122211122211122211212112212121122112112112212212222112221121122211111111111111111111111111111", "positions_angstrom": [[0.722, 3.712, 9.816], [8.499, 0.38, 6.448], [6.005, 5.307, 8.04], [9.253, 5.872, 6.983], [6.622, 2.08, 11.812], [7.02, 1.165, 9.533], [2.183, 1.842, 8.229], [8.112, 10.235, 7.891], [0.698, 2.908, 6.308], [7.203, 6.919, 10.226], [9.8, 2.844, 7.155], [9.352, 5.476, 10.362], [1.008, 2.178, 9.31], [5.594, 0.103, 7.422], [2.41, 3.544, 11.621], [0.777, 1.825, 13.082], [1.512, 9.627, 7.897], [6.421, 8.205, 10.844], [10.091, 1.973, 8.492], [8.791, 6.879, 9.846], [4.424, 3.806, 9.837], [7.318, 10.379, 5.436], [6.214, 9.209, 9.591], [3.74, 4.347, 11.187], [10.421, 0.476, 15.191], [7.854, 5.862, 6.151], [1.434, 7.113, 6.134], [9.48, 10.27, 12.593], [2.791, 8.247, 9.886], [1.994, 0.681, 5.868], [9.397, 4.352, 7.522], [9.028, 8.766, 12.104], [1.996, 2.017, 12.015], [4.093, 2.874, 13.573], [9.734, 7.718, 13.15], [5.398, 7.846, 14.21], [5.011, 2.874, 6.233], [5.503, 6.865, 5.933], [4.252, 7.87, 5.94], [7.39, 8.782, 12.034], [3.426, 5.863, 10.833], [1.474, 1.327, 10.632], [9.069, 6.907, 8.246], [4.816, 9.271, 5.225], [9.452, 8.188, 10.604], [4.947, 7.887, 11.406], [7.485, 2.357, 10.489], [2.5, 8.381, 8.289], [2.096, 2.129, 6.624], [8.59, 2.023, 6.426], [3.405, 7.437, 11.175], [5.71, 4.23, 5.652], [5.738, 3.947, 8.916], [10.003, 4.096, 10.84], [7.035, 3.759, 9.808], [0.172, 0.37, 13.569], [10.494, 4.371, 12.351], [1.685, 7.072, 7.753], [0.053, 6.23, 6.015], [9.991, 10.393, 6.142], [1.025, 9.971, 6.367], [3.41, 6.505, 15.566], [6.66, 10.376, 8.603], [6.28, 5.552, 6.439], [3.852, 8.416, 7.407], [5.303, 1.534, 5.351], [3.381, 3.003, 6.199], [5.571, 2.79, 7.778], [1.128, 8.597, 5.539], [9.017, 2.774, 10.875], [5.718, 0.02, 5.798], [2.946, 6.941, 5.448], [1.733, 2.178, 20.466], [8.675, 3.684, 19.32], [6.942, 8.764, 22.7], [8.713, 4.906, 20.88], [6.778, 7.684, 18.706], [6.94, 3.518, 22.701], [3.3, 7.684, 18.836], [8.693, 3.191, 24.512], [8.692, 8.443, 24.513], [5.19, 4.632, 22.995], [6.366, 0.062, 18.49], [1.612, -0.307, 20.863], [1.978, 3.563, 18.915], [10.441, 8.766, 22.697], [1.699, 0.749, 24.46], [8.691, 9.88, 22.987], [0.28, 6.686, 16.752], [3.495, 1.059, 20.397], [10.578, 1.453, 16.865], [10.444, 0.791, 22.506], [5.193, 0.749, 24.459], [3.438, 3.519, 22.702], [8.784, 2.25, 20.75], [6.915, 5.018, 18.835], [5.192, 9.879, 22.988], [5.297, -0.412, 20.766], [1.689, 3.189, 24.52], [1.493, 5.102, 17.421], [5.263, 2.146, 20.77], [6.941, 6.042, 22.51], [3.441, 7.295, 24.092], [8.904, 7.013, 16.179], [3.44, 2.042, 24.087], [5.258, 3.596, 19.354], [10.442, 2.045, 24.088], [3.648, 4.881, 18.968], [10.446, 1.075, 20.366], [1.687, 8.442, 24.514], [1.691, 4.63, 22.994], [10.318, 6.472, 20.328], [10.365, 2.729, 18.755], [3.444, 0.796, 22.5], [8.702, -0.221, 20.772], [3.291, 6.301, 20.366], [5.187, 3.189, 24.516], [6.92, 6.442, 20.498], [5.025, 8.801, 19.085], [10.444, 3.514, 22.701], [8.684, 0.752, 24.457], [1.526, 4.935, 20.533], [1.697, 6.002, 24.464], [1.69, 9.882, 22.986], [8.651, 7.419, 20.634], [3.446, 6.045, 22.507], [3.44, 8.77, 22.705], [10.441, 6.041, 22.51], [8.693, 6.001, 24.465], [1.85, 2.429, 17.039], [7.062, 0.954, 20.467], [6.939, 0.792, 22.501], [5.192, 8.439, 24.513], [6.942, 7.293, 24.092], [1.196, 8.032, 15.698], [10.841, 7.69, 18.529], [10.442, 7.298, 24.089], [5.317, 4.881, 20.904], [9.438, 5.534, 18.446], [6.939, 2.044, 24.085], [8.693, 4.631, 22.992], [5.191, 5.999, 24.469], [0.529, 5.54, 14.834], [3.676, 2.42, 18.891], [4.94, 7.241, 15.699], [1.594, 7.496, 20.716], [5.643, 2.475, 16.959], [4.691, 4.027, 12.506], [3.394, -0.336, 18.923], [3.376, 1.613, 12.806], [5.102, 7.419, 20.588], [7.703, 4.889, 13.875], [9.572, 4.179, 14.062], [1.641, 4.028, 15.746], [4.968, 8.549, 16.86], [0.419, 0.125, 18.518], [6.713, 1.165, 17.085], [8.425, 1.549, 17.02], [2.588, 7.49, 12.566], [6.956, 3.093, 13.415], [5.398, 2.428, 14.393], [10.277, 3.281, 15.811], [1.402, 9.84, 13.385], [1.698, 9.001, 19.205], [8.673, 2.363, 13.97], [6.417, 0.195, 15.776], [7.7, 6.393, 17.523], [6.098, 6.004, 16.31], [1.106, 7.935, 13.735], [3.088, 3.685, 14.531], [7.052, 2.48, 19.006]]}, "run_times": ["melt and quench of 2 cells with the learned potential PET-MAD, 64 runs (171 atoms): 4,347 to 7,940 s each on 4 vCPUs (AMD EPYC).", "r²SCAN relaxation, 126 runs (171 atoms): 133 to 1,594 s each on 16 vCPUs (AMD EPYC, Intel Xeon).", "HSE06 single point, 4 runs (171 atoms): 742 to 1,314 s each on 16 vCPUs (AMD EPYC)."]}